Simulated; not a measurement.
{"formula": "MgCd3Te4", "space_group": "I-42m", "property": "phonon spectrum", "method": {"name": "harmonic phonons by finite displacements in r²SCAN+rVV10", "program": "The DFT code for the forces and phonopy 4.13 for the interpolation, with our own scripts for the force constants and sums", "known_error": "In our tests of r²SCAN on insulators without moments, the highest optical frequency at Γ, without any longitudinal shift, was typically 1.3% from the measured one (91 crystals) and the entropy at 298 K 1.2% (62), with nine in ten within about 6 and 4%, but one soft polar mode was 30% too low."}, "notes": ["The force constants are from frozen waves at 4 distinct wavevectors, on a superlattice that is at least 12 Å across.", "The LO–TO splitting is from Born charges and ε∞ found by perturbation theory with r²SCAN.", "The optical frequencies at Γ are without the shift of the longitudinal modes.", "The sums over the modes are given whether or not the crystal survives to each temperature, and leave out anharmonicity and thermal expansion.", "An instability between the calculated wavevectors could be missed, as could a weak one to a uniform strain.", "The Debye temperature is that of a Debye spectrum with the same mean frequency, and can lie far from the usual one, which rests on the sound waves.", "The dispersion's lines are in the reciprocal axes of the conventional cell, and run from Γ up to the wave that doubles the primitive cell. A point with * is interpolated, which is least sure for the lowest branches, and can make a real mode imaginary. At ζ = 0 the longitudinal modes have their shift for that direction.", "Wavevectors q are in the reciprocal axes of the conventional cell.", "The values leave out spin–orbit coupling.", "The remaining notes are on the crystal's structure and ground state.", "The gap in r²SCAN+rVV10 is typically 20 to 30% too narrow, by our tests.", "With spin–orbit coupling a gap in r²SCAN+rVV10 is usually too narrow, so it needn't be nearer the real one than the gap without."], "values": {"has_imaginary_modes": false, "highest_frequency_cm-1": 264, "optical_frequencies_at_gamma_cm-1": [36, 36, 43, 53, 56, 56, 120, 122, 128, 128, 129, 136, 142, 142, 145, 148, 148, 155, 247, 247, 252], "highest_longitudinal_frequency_at_gamma_cm-1": 264, "frequencies_at_zone_boundary_cm-1": {"q = (1/2, 1/2, 0)": [27, 27, 30, 31, 32, 38, 50, 55, 93, 101, 112, 115, 141, 142, 143, 143, 143, 145, 146, 147, 154, 249, 253, 255], "q = (1/2, 0, 1/2)": [32, 36, 39, 39, 43, 46, 56, 58, 78, 90, 112, 112, 135, 137, 142, 145, 145, 149, 149, 154, 155, 246, 251, 256], "q = (0, 0, 1)": [32, 32, 33, 33, 33, 41, 43, 43, 72, 86, 128, 130, 136, 136, 142, 142, 146, 146, 148, 150, 159, 250, 250, 263]}, "dispersion_cm-1": {"(ζ, 0, 0)": {"ζ = 0": [0, 0, 0, 36, 37, 43, 53, 56, 56, 120, 122, 128, 129, 130, 136, 142, 145, 148, 148, 155, 158, 247, 252, 259], "ζ = 1/4*": [21, 24, 37, 38, 43, 43, 49, 54, 58, 110, 113, 124, 133, 136, 138, 142, 144, 148, 148, 154, 158, 248, 250, 258], "ζ = 1/2*": [32, 34, 37, 38, 44, 49, 54, 59, 75, 97, 101, 121, 130, 141, 143, 143, 145, 149, 149, 153, 155, 247, 251, 256], "ζ = 3/4*": [33, 35, 35, 39, 40, 44, 47, 51, 78, 89, 110, 125, 133, 143, 144, 145, 146, 147, 149, 150, 154, 250, 253, 256], "ζ = 1": [32, 32, 33, 33, 33, 41, 43, 43, 72, 86, 128, 130, 136, 136, 142, 142, 146, 146, 148, 150, 159, 250, 250, 263]}, "(ζ, ζ, 0)": {"ζ = 0": [0, 0, 0, 36, 37, 43, 53, 56, 56, 120, 122, 128, 129, 130, 136, 142, 145, 148, 148, 155, 158, 247, 252, 259], "ζ = 1/8*": [12, 19, 29, 37, 41, 42, 50, 53, 58, 114, 117, 126, 133, 135, 135, 143, 144, 147, 149, 154, 158, 248, 251, 258], "ζ = 1/4*": [22, 35, 35, 40, 41, 47, 49, 51, 63, 108, 112, 121, 134, 138, 141, 143, 143, 145, 150, 153, 157, 250, 250, 256], "ζ = 3/8*": [28, 30, 33, 34, 39, 41, 48, 54, 80, 107, 113, 114, 137, 142, 142, 143, 144, 145, 148, 149, 155, 251, 252, 253], "ζ = 1/2": [27, 27, 30, 31, 32, 38, 50, 55, 93, 101, 112, 115, 141, 142, 143, 143, 143, 145, 146, 147, 154, 249, 253, 255]}, "(0, 0, ζ)": {"ζ = 0": [0, 0, 0, 36, 36, 43, 54, 56, 56, 120, 122, 128, 128, 129, 139, 142, 142, 148, 148, 155, 160, 247, 247, 264], "ζ = 1/4*": [11, 11, 20, 37, 37, 42, 53, 54, 54, 120, 123, 123, 130, 130, 142, 142, 143, 147, 147, 154, 160, 248, 248, 263], "ζ = 1/2*": [20, 20, 37, 37, 38, 39, 49, 49, 50, 110, 124, 125, 132, 132, 142, 142, 147, 147, 148, 152, 159, 249, 249, 263], "ζ = 3/4*": [28, 28, 35, 35, 35, 43, 44, 44, 60, 96, 126, 128, 135, 135, 142, 142, 146, 146, 149, 150, 159, 250, 250, 263], "ζ = 1": [32, 32, 33, 33, 33, 41, 43, 43, 72, 86, 128, 130, 136, 136, 142, 142, 146, 146, 148, 150, 159, 250, 250, 263]}}, "density_of_states": {"bin_width_cm-1": 20, "percent_of_modes": [1, 17, 16, 2, 3, 10, 7, 32, 0, 0, 0, 0, 12, 0]}, "mean_frequency_cm-1": 116, "mean_frequency_by_element_cm-1": {"Mg": 229, "Cd": 95, "Te": 104}, "debye_temperature_of_the_mean_frequency_K": 223, "widest_gap_cm-1": 86, "branch_groups": [{"branches": 21, "range_cm-1": [0, 160], "kinetic_energy_percent": {"Te": 55, "Cd": 43}}, {"branches": 3, "range_cm-1": [246, 264], "kinetic_energy_percent": {"Mg": 88, "Te": 12}}], "zero_point_energy_meV_per_atom": 21.6, "vibrational_free_energy_meV_per_atom": {"50 K": 20, "100 K": 12, "200 K": -18, "298 K": -60, "600 K": -231, "1000 K": -517}, "vibrational_entropy_J_per_K_mol_atoms": {"50 K": 9.7, "100 K": 20.7, "200 K": 35.7, "298 K": 45.1, "600 K": 62.2, "1000 K": 74.9}, "isochoric_heat_capacity_J_per_K_mol_atoms": {"50 K": 12.3, "100 K": 19.3, "200 K": 23.2, "298 K": 24.1, "600 K": 24.7, "1000 K": 24.9}, "isochoric_specific_heat_at_298_K_J_per_g_K": 0.221, "mean_on_site_force_constant_N_per_m": {"Mg": 81, "Cd": 76, "Te": 103}, "rms_displacement_along_one_axis_at_298_K_Å": {"Mg": 0.145, "Cd": 0.154, "Te": 0.132}, "rms_displacement_along_one_axis_at_0_K_Å": {"Mg": 0.064, "Cd": 0.049, "Te": 0.043}, "rms_displacement_by_axis_at_298_K_Å": {"Mg": {"c": 0.144, "perpendicular to c": 0.145}, "Cd": {"c": 0.153, "perpendicular to c": 0.154}, "Te": {"c": 0.131, "perpendicular to c": 0.133}}}, "structure": {"cell": {"a": 6.497, "c": 12.993}, "sites": [["Mg", "2a", 0, 0, 0], ["Cd", "2b", 0, 0, 0.5], ["Cd", "4d", 0, 0.5, 0.25], ["Te", "8i", 0.2472, 0.2472, 0.1237]], "relaxed_in": "r²SCAN+rVV10", "starting_structure": "a calculated one from the Alexandria database"}, "ground_state": {"method": "r²SCAN+rVV10", "program": "dft", "energy_above_hull_meV_per_atom": 2, "magnetic_order": "none"}, "notes_on_the_results": {"notes": ["The zone's boundary is listed only where a wave doubles the cell. The softest mode there has 51% of its kinetic energy on Cd and 48% on Te. Cd moves furthest."]}, "run_times": {"this_property": ["r²SCAN+rVV10 single point (8 atoms, 128 k-points): 19 s on 4 vCPUs (AMD EPYC).", "r²SCAN+rVV10 single point, 34 runs: from 12 s (8 atoms, 128 k-points) to 30 s (16 atoms, 64 k-points) on 16 vCPUs (AMD EPYC), summing to 12 min.", "r²SCAN DFPT permittivity and Born charges with their ground state (8 atoms, 75 k-points, 7×7×7 k-mesh for the density and further k-points of its own for the field's response): 45 s on 16 vCPUs (AMD EPYC).", "phonopy, phonon spectrum and thermal properties from given force constants (8 atoms): 2 s on 4 vCPUs (AMD EPYC).", "phonopy, phonon density of states from given force constants (8 atoms): 2 s on 4 vCPUs (AMD EPYC).", "phonopy, phonon dispersion from given force constants (8 atoms): 2 s on 4 vCPUs (AMD EPYC).", "Together these used 3.4 vCPU-hours."]}}